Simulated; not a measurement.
{"formula": "Ge8Se7S", "space_group": "P-1", "property": "point defect", "of": {"defect": "F on Se's site", "site": ["Se", "2i", 0.0305, 0.5211, 0.1459]}, "method": {"name": "r²SCAN+rVV10 supercell at one k-point, searched from several starting structures in PBEsol, corrected for its size, and set against HSE06's band edges, with the energies of the states that are stable or nearly so from a larger supercell of 192 atoms", "program": "VASP 6.6.1, with our DFT code for the band edges and the permittivity, and pydefect 0.10.1 for the correction", "known_error": "Twenty donors' levels were 0.15 eV from measured ones on average, but the seven deeper than 0.1 eV were 0.4 off and the worst 1.4; formation energies were 0.5 eV off for Schottky and Frenkel pairs, nearly all in halides, and a like calculation of neutral oxygen vacancies was 0.8 eV off; those tests had no larger supercell."}, "notes": ["F₂ is taken as no richer than at 1000 K and 1 bar, and all else is at 0 K.", "Only the nearest neighbours are listed, so longer bonds may be left out. An element's sites are numbered in the order in which the structure lists them."], "caution": "The crystal's structure or ground state is in some doubt; see the notes after the results.", "structure": {"cell": {"a": 8.805, "b": 8.805, "c": 11.539, "alpha": 73.81, "beta": 73.65, "gamma": 62.17}, "sites": [["Ge", "2i", 0.088, 0.2162, 0.1227], ["Ge", "2i", 0.0898, 0.4721, 0.6256], ["Ge", "2i", 0.1533, 0.0244, 0.8768], ["Ge", "2i", 0.1587, 0.7781, 0.3762], ["Ge", "2i", 0.3332, 0.7267, 0.6297], ["Ge", "2i", 0.3495, 0.4641, 0.1214], ["Ge", "2i", 0.4004, 0.2845, 0.8785], ["Ge", "2i", 0.409, 0.0274, 0.3754], ["Se", "2i", 0.0305, 0.5211, 0.1459], ["Se", "2i", 0.1023, 0.0964, 0.3512], ["Se", "2i", 0.1471, 0.1537, 0.6481], ["Se", "2i", 0.2808, 0.7701, 0.1469], ["Se", "2i", 0.358, 0.3437, 0.3496], ["Se", "2i", 0.3936, 0.4076, 0.6505], ["Se", "2i", 0.4698, 0.9778, 0.8529], ["S", "2i", 0.2156, 0.7361, 0.8467]], "relaxed_in": "r²SCAN+rVV10", "starting_structure": "an ordered model of a disordered alloy, made by putting other elements into a structure from the Materials Project or the Crystallography Open Database and relaxing it with the learned potential PET-OMat"}, "values": {"host_band_gap_eV": 1.41, "stable_charges": [1, -1], "transition_levels": [{"charges": "+1/-1", "above_valence_band_eV": 0.8, "below_conduction_band_eV": 0.61}], "formation_energy_with_fermi_level_at_valence_band_top_eV": {"+1": 0.67, "0": 1.64, "-1": 2.27}, "formation_energy_with_fermi_level_in_mid_gap_eV": 1.38, "growth_for_these_energies": {"favours_the_defect": "most", "chemical_potentials_from_elements_at_0_K_eV": {"F": -3.33, "Se": -0.48}, "in_equilibrium_with": ["the phases into which the crystal would decompose, in its place", "elemental Ge", "solid GeSe from Alexandria", "solid Ge₃F₈ from the Materials Project"]}, "capture_of_a_carrier": {"charge_before": 0, "captures": "electron", "zero_phonon_line_eV": 0.78, "relaxation_energy_eV": 0.17, "mean_phonon_energy_meV": 23, "huang_rhys_factor": 7.5, "classical_barrier_to_nonradiative_capture_eV": 0.52, "emission_peak_if_radiative_eV": 0.6, "emission_width_at_300_K_eV": 0.23}}, "ground_state": {"method": "r²SCAN+rVV10", "program": "our DFT code", "energy_above_hull_meV_per_atom": 30, "magnetic_order": "none"}, "notes_on_the_results": {"notes": ["Charges from +1 to −1 were calculated, in a supercell of 96 atoms whose images lie 12.4 Å apart. There, at one mean-value k-point, away from Γ, VASP relaxed 40 defect structures with PBEsol, and then, with r²SCAN+rVV10, the best at each charge that the defect held. A relaxation stops, often at its first step in the second functional, once it is predicted to gain under 4 meV more in the first or 8 meV in the second, and that gain is counted. One that runs out of steps may have up to 50 meV left. The size correction (after Kumagai and Oba) uses a static permittivity of 17 to 22 by axis. Each of three sites of Se had its own search through the charges. The numbers here are for the site Se1, on which the defect costs least in r²SCAN+rVV10, to within 0.05 eV, at a charge of −1. Of the seven sites that Se has, only three were calculated.", "Aligned by the mean electrostatic potential, HSE06's valence-band top lies 0.14 eV below r²SCAN+rVV10's, and its conduction-band bottom 0.20 eV above r²SCAN+rVV10's, whose gap is 1.07 eV with the supercell's settings. Unless it is said below, a deep level stays put while those edges move, so its depth changes by that edge's shift.", "With r²SCAN+rVV10, VASP also relaxed the states that are stable or nearly so in a larger supercell, of 192 atoms whose images lie 16.4 Å apart, and corrected them likewise. That changed their energies by −0.02 eV at +1, −0.01 eV at 0 and −0.02 eV at −1. The results include those changes, while the structures, the relaxation that follows a capture and any other state's energy are the first cell's. Counting from the valence-band top, the first cell alone gave (+1/−1) at 0.80 eV.", "The level (+1/−1) takes more than one electron at once (negative U), and there the charge 0 lies 0.17 eV higher.", "At a charge of +1, it has 2 Ge at 2.01 to 2.14 Å, where Se had 3 Ge at 2.56 Å (of which 1 Ge is now 3.63 Å away), and lies 0.8 Å off the site, and one Ge atom has moved 0.8 Å away from the defect's site. At a charge of −1, it has 2 Ge at 1.86 to 2.61 Å, where Se had 3 Ge at 2.56 Å (of which 1 Ge is now 3.10 Å away), and lies 1.0 Å off the site, and one Ge atom has moved 0.9 Å towards the defect's site.", "These energies put the crystal 30 meV per atom above its competing phases of other formulas, which is within the functional's error, so it is taken as level with them, which narrows the chemical potentials' range or fixes them.", "At a charge of 0 the defect can capture an electron from the conduction-band bottom, which frees 0.78 eV. The atoms then move, by 2.9 amu^½ Å in mass-weighted distance, and give 0.17 eV to phonons, so the emission peaks at 0.60 eV. Of that relaxation, 0.04 eV is the correction for the cell's size, mostly for the ions' polarisation beyond it. The motion and its forces are only those within the cell. By the forces that set off that motion, the phonons' mean energy is 23 meV, and so the Huang–Rhys factor is 7.5. That makes the band 0.15 eV wide at half its height in the cold, and 0.23 eV at 300 K. The two states' parabolas cross 0.52 eV up, which is the classical barrier to capture without light. Any error in HSE06's gap passes into these energies. This capture is at the level (0/−1), 0.63 eV above the valence-band top and 0.78 eV below the conduction-band bottom. That isn't among the levels above, since the state at a charge of 0 misses being stable by 0.17 eV where it comes nearest. In that state, with one unpaired electron and 61% of the atoms' spin on two Ge, it has 2 Ge at 1.87 to 2.63 Å, where Se had 3 Ge at 2.56 Å (of which 1 Ge is now 3.05 Å away), and lies 0.9 Å off the site, and one Ge atom has moved 0.9 Å towards the defect's site. Stiff modes rule the phonons' mean energy, so the Huang–Rhys factor is a lower bound. In our tests in GaN, this method's emission peaks were 0.15 to 0.9 eV too low.", "The levels on the other sites are only for information, and are from r²SCAN+rVV10's energies in the first supercell, counted from HSE06's valence-band top. On Se6 it costs 0.06 eV less in mid-gap, and has (+1/−1) at 1.06 eV. On Se2 it costs 0.04 eV less in mid-gap, and has (+1/−1) at 0.86 eV.", "The remaining notes are on the crystal's structure and ground state.", "At its size, the gap in r²SCAN+rVV10 is typically 20 to 40% too narrow, by our tests, and can be under half the real one."]}, "run_times": {"this_property": ["Our DFT code, r²SCAN single point, 2 runs (32 atoms): 56 s (18 k-points) and 95 s (60 k-points) on 4 vCPUs (Intel Xeon).", "Our DFT code, r²SCAN single point with band energies (32 atoms, 18 k-points, bands at 68 k-points): 4 s on one H100 GPU.", "Our DFT code, r²SCAN single point with band energies, 2 runs (32 atoms): 54 s (32 k-points, bands at 4 k-points) and 77 s (18 k-points, bands at 52 k-points) on 4 vCPUs (Intel Xeon 6975P-C).", "Our DFT code, HSE06 single point with band energies (32 atoms, 12 k-points, bands at 9 k-points): 14 min on 32 vCPUs (Intel Xeon).", "Our DFT code, r²SCAN DFPT Γ-point phonons, permittivity and Born charges with their ground state (32 atoms, 48 k-points, 100-point k-mesh for the density and further k-points of its own for the field's response): 9.6 min on 32 vCPUs (AMD EPYC).", "pydefect, finite-size charge corrections, 41 runs: 2 to 4 s each on 4 vCPUs, summing to 1.8 min.", "Its runs, timed or not, include those on the perfect crystal, and any on an element, but not those behind its hull of competing phases."]}}